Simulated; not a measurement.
{"formula": "BaZn(SeO3)2", "space_group": "P2_1/c", "property": "dielectric response", "method": {"name": "r²SCAN perturbation theory, at 0 K", "program": "dft", "known_error": "In our tests against measurements, in r²SCAN, electronic permittivities of main-group and closed-shell compounds were typically 4% too high (65 crystals), and static ones under 20 were 4% off (85, mostly measured at room temperature)."}, "notes": ["The indices and the reflectance, at normal incidence, hold well below the gap and above the vibrations, and the polarisability is by Clausius and Mossotti's relation. A single permittivity is a mean over directions, and the single index and the reflectance follow from the mean electronic permittivity. The principal indices are listed lowest first, and the birefringence is their spread.", "Tensors have x along a and y in the plane of a and b, and a Born tensor is that of the atom at its site's listed position, with a row for each direction of the field. An element's sites are numbered in the structure's order.", "The listed frequencies are harmonic, at Γ and transverse, with each degenerate set given once. Stability away from Γ wasn't calculated.", "The remaining notes are on the crystal's structure and ground state.", "The gap in r²SCAN is typically 20 to 30% too narrow, by our tests."], "caution": "The crystal's structure or ground state is in some doubt; see the notes after the results.", "structure": {"cell": {"a": 5.552, "b": 16.6, "c": 8.53, "beta": 123.26}, "sites": [["Ba", "4e", 0.0237, 0.2186, 0.1482], ["Zn", "4e", 0.2616, 0.0806, 0.9044], ["Se", "4e", 0.2852, 0.5661, 0.1701], ["Se", "4e", 0.4508, 0.6326, 0.8362], ["O", "4e", 0.0849, 0.6491, 0.6904], ["O", "4e", 0.1079, 0.6533, 0.1036], ["O", "4e", 0.191, 0.5298, 0.3184], ["O", "4e", 0.3667, 0.0928, 0.1638], ["O", "4e", 0.4548, 0.2179, 0.5408], ["O", "4e", 0.4563, 0.1521, 0.8225]], "relaxed_in": "r²SCAN", "starting_structure": "a calculated one from the Materials Project"}, "values": {"static_permittivity": 8.9, "electronic_permittivity": 3.14, "ionic_permittivity": 5.76, "refractive_index": 1.77, "principal_refractive_indices": [1.746, 1.768, 1.803], "birefringence": 0.058, "reflectance_below_the_gap": 0.078, "electronic_polarisability_Å3_per_formula_unit": 16.3, "static_permittivity_tensor": [[10.5, 0, 2.79], [0, 6.43, 0], [2.79, 0, 9.73]], "electronic_permittivity_tensor": [[3.19, 0, 0.06], [0, 3.05, 0], [0.06, 0, 3.18]], "born_charges_e": [{"site": "Ba", "mean": 2.76, "tensor": [[2.73, -0.14, -0.06], [-0.02, 2.79, -0.32], [-0.01, -0.08, 2.77]]}, {"site": "Zn", "mean": 2.27, "tensor": [[2.21, -0.18, 0.11], [-0.08, 2.26, -0.01], [-0.08, -0.13, 2.35]]}, {"site": "Se1", "mean": 2.3, "tensor": [[2.28, -0.09, 0.36], [0.3, 2.33, -0.63], [0.5, -0.62, 2.3]]}, {"site": "Se2", "mean": 2.44, "tensor": [[3.18, -0.02, 0.15], [-0.13, 1.54, 0.38], [0.15, 0.48, 2.62]]}, {"site": "O1", "mean": -1.81, "tensor": [[-2.53, 0.15, -1.03], [-0.22, -1.16, -0.08], [-0.64, 0.1, -1.73]]}, {"site": "O2", "mean": -1.58, "tensor": [[-1.28, 0.58, -0.02], [0.6, -2.13, 0.22], [-0.34, 0.9, -1.33]]}, {"site": "O3", "mean": -1.51, "tensor": [[-1.32, -0.21, 0.49], [-0.72, -1.71, 0.79], [0.31, 0.24, -1.49]]}, {"site": "O4", "mean": -1.65, "tensor": [[-1.68, 0.56, -0.83], [0.34, -1.16, 0.18], [-0.39, 0.29, -2.11]]}, {"site": "O5", "mean": -1.54, "tensor": [[-1.28, -0.1, -0.12], [-0.1, -1.64, 0.34], [-0.11, 0.96, -1.7]]}, {"site": "O6", "mean": -1.7, "tensor": [[-2.3, 0.16, 0.93], [-0.3, -1.11, 0.16], [0.61, -0.13, -1.69]]}], "infrared_active_frequencies_cm-1": [44, 52, 59, 66, 76, 77, 78, 86, 91, 91, 101, 101, 107, 111, 121, 123, 127, 134, 135, 139, 148, 150, 159, 167, 168, 232, 238, 247, 253, 269, 276, 279, 279, 355, 355, 360, 373, 414, 419, 457, 461, 488, 490, 495, 508, 669, 672, 721, 723, 753, 764, 774, 788, 838, 842, 843, 858], "permittivity_that_each_adds": [0.0, 0.0, 0.87, 0.05, 0.01, 0.0, 0.5, 0.98, 0.06, 0.03, 0.04, 0.11, 0.04, 0.11, 0.02, 0.32, 0.1, 0.02, 0.44, 0.15, 0.0, 0.2, 0.02, 0.13, 0.0, 0.01, 0.17, 0.06, 0.17, 0.0, 0.16, 0.03, 0.01, 0.03, 0.03, 0.03, 0.0, 0.02, 0.0, 0.05, 0.05, 0.07, 0.07, 0.01, 0.03, 0.0, 0.24, 0.03, 0.12, 0.04, 0.07, 0.0, 0.0, 0.04, 0.0, 0.0, 0.0], "other_optical_frequencies_cm-1": [24, 34, 46, 51, 64, 66, 72, 74, 74, 80, 88, 90, 96, 101, 106, 108, 121, 123, 124, 134, 138, 143, 147, 151, 155, 165, 171, 180, 233, 241, 245, 246, 269, 269, 279, 283, 356, 360, 364, 378, 415, 419, 457, 459, 495, 500, 501, 504, 670, 671, 706, 707, 739, 750, 793, 806, 837, 838, 857, 862], "highest_polar_longitudinal_frequency_cm-1": 864}, "ground_state": {"method": "r²SCAN", "program": "dft", "energy_above_hull_meV_per_atom": 0, "magnetic_order": "none"}, "notes_on_the_results": {"notes": ["Of the 5.76 that the ions add to the mean permittivity, 0.98 comes from the vibration at 86 cm⁻¹ (kinetic energy 37% O, 36% Ba and 23% Se), 0.87 from that at 59 cm⁻¹ (48% Ba, 22% O, 19% Zn and 11% Se) and 0.50 from that at 78 cm⁻¹ (37% O, 37% Se and 17% Ba). The polar vibrations' mean frequency, weighted by what each adds and taken over inverse squares, is 97 cm⁻¹.", "The lowest optical vibration's kinetic energy is 33% Ba, 30% Se, 20% O and 17% Zn, and the highest one's 85% O and 14% Se.", "The structure's symmetry forbids piezoelectricity.", "The remaining notes are on the crystal's structure and ground state.", "Learned potentials relaxed some other structures of this formula and put them higher, and DFT didn't calculate them, so one may still be lower."]}, "run_times": {"this_property": ["r²SCAN DFPT Γ-point phonons, permittivity and Born charges with their ground state (40 atoms, 16 k-points, further k-points of its own for the field's response): 3.1 min on 16 vCPUs (AMD EPYC)."]}}